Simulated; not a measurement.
{"formula": "Ni4Pd2Pt", "space_group": "Cmmm", "property": "magnetocrystalline anisotropy and orbital moments", "method": {"name": "r²SCAN with spin–orbit coupling, in the projected form, by second variation, summed by tetrahedra", "program": "dft", "known_error": "On 20 ferromagnetic metals in our tests, given their measured structures and orders, it had the measured easy direction for 16 and the anisotropy constant within a factor of two for 10, but another order can reverse its sign. r²SCAN has no unique form for spins that can tilt. On 60 random magnets with small cells, in the DFT code but with smearing, older PAW data and coarser k-meshes, the spin–orbit part in its multicollinear form, which we trust less, differed from the projected form's by a median of 21%, and had the other sign for 6. In the projected form, second variation came within 10% of self-consistent runs for 56 of the 58 of those that had both."}, "notes": ["These values belong to the calculated collinear order, which may well not be the real one, and another order would have others.", "The anisotropy is for 0 K, and includes the dipolar energy. We haven't tested the orbital moments against measurements.", "An element's sites are numbered as they come in the structure.", "The remaining notes are on the crystal's structure and ground state.", "r²SCAN can give a metal moments that are too large, or that the real one lacks, and can choose the wrong order."], "caution": "Some of these results are doubtful; see the notes after them.", "structure": {"cell": {"a": 2.669, "b": 25.282, "c": 2.661}, "sites": [["Ni", "4i", 0, 0.0725, 0], ["Ni", "4j", 0, 0.3675, 0.5], ["Pd", "4i", 0, 0.2031, 0], ["Pt", "2c", 0.5, 0, 0.5]], "relaxed_in": "r²SCAN", "starting_structure": "a calculated one from the Alexandria database"}, "values": {"anisotropy_constant_MJ_per_m3": 0.0062, "anisotropy_energy_meV_per_magnetic_atom": 0.0009, "hard_axis": "b", "direction_is_clear_of_the_k_point_error": false, "spin_magnetisation_T": 0.5, "orbital_moments_μB": {"spins along a": {"Ni1": 0.037, "Ni2": 0.066, "Pd": 0.025, "Pt": 0.076}, "spins along c": {"Ni1": 0.035, "Ni2": 0.067, "Pd": 0.023, "Pt": 0.078}}}, "ground_state": {"method": "r²SCAN", "program": "dft", "energy_above_hull_meV_per_atom": 81, "magnetic_order": "ferromagnetic", "kind_of_order_is_decided_in_this_method": false}, "notes_on_the_results": {"notes": ["Spin–orbit coupling is added to the collinear state by second variation. In r²SCAN the spin moments within atomic spheres are Ni1 0.85, Ni2 0.91, Pd 0.21, Pt 0.23 μB.", "The easiest direction comes out as a. Spins along c cost 0.0009 meV per magnetic atom more, and along b, the hardest, 0.1458. The barrier between the first two is K = 0.006 MJ/m³, to within about 0.112 from the k-points and how they are summed. K is too near its error, so which direction is easier isn't settled.", "In meV per magnetic atom, the energy along c less that along a is made of −0.0129 from spin–orbit coupling in second variation with smearing, +0.0138 from removing the smearing and +0.0000 from the dipolar fields between the atoms (without a sample's shape). Half the change in each element's spin–orbit energy is Ni +0.0175, Pd +0.0082, Pt −0.0480. That splits what two elements cause together equally between them, and would add up to the first part if second order were exact. Here the shares add up to −0.0223, which is far from it, so they are at best a rough guide to which element causes the anisotropy.", "Orbital moments are means over a site's atoms, projected on orthogonalised (Löwdin) atomic orbitals, in second variation, and positive where parallel to the atom's spin.", "The anisotropy field 2|K|/M would be 0.0312 T and the hardness 0.18, but no field, magnetic hardness or energy product is given as a value, since K's sign isn't settled.", "The elements' parts nearly cancel, so second variation may be far off a self-consistent result.", "The dipolar part is summed over the spin density of the run without spin–orbit coupling. It leaves out each atom's field on itself, taking an atom to be all the points that lie nearest to it.", "In its projected form, r²SCAN sees the spin density only along the direction that is being tested, so a tilt of the spins away from that direction has no exchange field.", "By the DFT code's own check, second variation's spin–orbit part may be off even in sign, through terms of higher order in the coupling or too coarse a k-mesh.", "The finest k-mesh has 13,068 points. The directions' energies are summed on it by tetrahedra, which have no smearing but converge more slowly with the k-mesh. The density, the spin and orbital moments and the elements' shares have a Gaussian smearing of 0.1 eV. The PAW data and the cutoff, of 627 eV, are the defaults of the DFT code.", "The remaining notes are on the crystal's structure and ground state.", "The magnetic order is undecided, since the lowest states are too close to rank with confidence."]}, "run_times": {"this_property": ["r²SCAN single point (7 atoms, 484 k-points, spin-polarised): 63 s on 4 vCPUs (Intel Xeon).", "NumPy and SciPy, dipolar sum over the spin density: 4 s on 4 vCPUs (Intel Xeon).", "r²SCAN single point with force-theorem magnetic anisotropy, continued from the converged state, 3 runs (7 atoms, 484 k-points, spin-polarised): from 3.1 min to 25 min (13,068-point k-mesh for the non-self-consistent bands) on 4 vCPUs (Intel Xeon), summing to 37 min.", "Together these used 2.5 vCPU-hours."]}}